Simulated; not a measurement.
{"formula": "NaB3SeO7", "space_group": "P2_1/c", "property": "electric field gradients and quadrupole couplings", "method": {"name": "r²SCAN", "program": "dft", "known_error": "In our tests on 74 crystals, 83 quadrupole couplings of various elements lay typically 10% from the measured ones, and within 25% four times in five, though small ones can be far off."}, "notes": ["The gradients are for atoms at rest. Vzz is the tensor's principal value of largest size. A coupling is the size of eQVzz/h, for the isotope's tabulated quadrupole moment Q (Stone, IAEA, INDC(NDS)-0833, 2021). A site's number counts its element's sites in the structure's order.", "The remaining notes are on the crystal's structure and ground state.", "The gap in r²SCAN is typically 20 to 30% too narrow, by our tests."], "structure": {"cell": {"a": 4.492, "b": 15.889, "c": 8.665, "beta": 98.53}, "sites": [["Na", "4e", 0.1714, 0.1082, 0.4557], ["B", "4e", 0.0122, 0.2392, 0.7254], ["B", "4e", 0.0134, 0.1817, 0.98], ["B", "4e", 0.174, 0.5947, 0.7498], ["Se", "4e", 0.343, 0.5111, 0.2819], ["O", "4e", 0.0255, 0.5172, 0.7989], ["O", "4e", 0.0578, 0.1911, 0.1393], ["O", "4e", 0.0811, 0.2477, 0.8862], ["O", "4e", 0.0903, 0.6076, 0.5819], ["O", "4e", 0.101, 0.6669, 0.8406], ["O", "4e", 0.3856, 0.5859, 0.1584], ["O", "4e", 0.5001, 0.58, 0.793]], "relaxed_in": "r²SCAN", "starting_structure": "a calculated one from the Materials Project"}, "values": {"sites": {"Na": {"Vzz_1e21_V_per_m2": -0.79, "asymmetry": 0.29, "isotope": "23Na", "quadrupole_coupling_size_MHz": 1.98, "highest_NQR_line_MHz": 1.0}, "B1": {"Vzz_1e21_V_per_m2": 2.53, "asymmetry": 0.15, "Vzz_axis": "at 90° to its shortest bond (to O)", "isotope": "11B", "quadrupole_coupling_size_MHz": 2.48, "highest_NQR_line_MHz": 1.25}, "B2": {"Vzz_1e21_V_per_m2": 2.6, "asymmetry": 0.24, "Vzz_axis": "at 90° to its shortest bond (to O)", "isotope": "11B", "quadrupole_coupling_size_MHz": 2.56, "highest_NQR_line_MHz": 1.29}, "B3": {"Vzz_1e21_V_per_m2": 0.25, "asymmetry": 0.73, "Vzz_axis": "at 86° to its shortest bond (to O)", "isotope": "11B", "quadrupole_coupling_size_MHz": 0.249, "highest_NQR_line_MHz": 0.135}, "Se": {"Vzz_1e21_V_per_m2": -38.5, "asymmetry": 0.27}, "O1": {"Vzz_1e21_V_per_m2": 13.9, "asymmetry": 0.55, "isotope": "17O", "quadrupole_coupling_size_MHz": 8.61, "highest_NQR_line_MHz": 2.45}, "O2": {"Vzz_1e21_V_per_m2": 9.29, "asymmetry": 0.41, "isotope": "17O", "quadrupole_coupling_size_MHz": 5.75, "highest_NQR_line_MHz": 1.67}, "O3": {"Vzz_1e21_V_per_m2": 7.87, "asymmetry": 0.38, "isotope": "17O", "quadrupole_coupling_size_MHz": 4.87, "highest_NQR_line_MHz": 1.42}, "O4": {"Vzz_1e21_V_per_m2": 8.31, "asymmetry": 0.28, "isotope": "17O", "quadrupole_coupling_size_MHz": 5.14, "highest_NQR_line_MHz": 1.52}, "O5": {"Vzz_1e21_V_per_m2": 8.69, "asymmetry": 0.23, "isotope": "17O", "quadrupole_coupling_size_MHz": 5.38, "highest_NQR_line_MHz": 1.6}, "O6": {"Vzz_1e21_V_per_m2": 14.1, "asymmetry": 0.31, "isotope": "17O", "quadrupole_coupling_size_MHz": 8.74, "highest_NQR_line_MHz": 2.57}, "O7": {"Vzz_1e21_V_per_m2": 13.1, "asymmetry": 0.7, "isotope": "17O", "quadrupole_coupling_size_MHz": 8.09, "highest_NQR_line_MHz": 2.25}}}, "ground_state": {"method": "r²SCAN", "program": "dft", "energy_above_hull_meV_per_atom": 0, "magnetic_order": "none"}, "notes_on_the_results": {"notes": ["By Löwdin's projections, B1's p orbital along the axis of Vzz holds 0.50 electrons, and the two across it 0.61 each on average; B2's p orbital along the axis of Vzz holds 0.49 electrons, and the two across it 0.61 each on average; B3's p orbital along the axis of Vzz holds 0.58 electrons, and the two across it 0.58 each on average. These counts move charge from anions to cations, so they compare only between sites with like neighbours, and to about 0.03 electron. In our tests an imbalance of under 0.2 electron followed the gradient poorly."]}, "run_times": {"this_property": ["r²SCAN single point with electric field gradients (48 atoms, 72 k-points): 23 s on 16 vCPUs (AMD EPYC).", "r²SCAN single point (48 atoms, 72 k-points): 38 s on 16 vCPUs (AMD EPYC).", "Together these used 16 vCPU-minutes."]}}